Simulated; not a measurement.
{"formula": "MnS2", "space_group": "Pa-3", "property": "dielectric response", "method": {"name": "r²SCAN finite displacements for the vibrations and the Born charges, by forces and Berry phases, and PBEsol+U (U = 3.9 eV on Mn) perturbation theory for the electronic permittivity, at 0 K, in its magnetic order and averaged over that order's domains", "program": "dft", "known_error": "In our tests on magnetic insulators, nearly all with a U, PBEsol's electronic permittivity on its own structures was typically 17% above the measured one (17 crystals, whose mean errors ran from 5 to 40%), and in CrN, where it stood in as it does here, both permittivities were about 35% above those of one measured film."}, "notes": ["The indices and the reflectance, at normal incidence, hold well below the gap and above the vibrations, and the polarisability is by Clausius and Mossotti's relation.", "Tensors have x along a and y in the plane of a and b, and a Born tensor is that of the atom at its site's listed position, with a row for each direction of the field.", "The listed frequencies are harmonic, at Γ and transverse, with each degenerate set given once. Stability away from Γ wasn't calculated.", "The remaining notes are on the crystal's structure and ground state.", "A real form can lie above another if it is made at high pressure or temperature. DFT can also misrank two forms, as r²SCAN puts rutile above anatase, and hcp Co above bcc.", "r²SCAN can choose the wrong magnetic order, or give one to a crystal that really has none."], "caution": "Some of these results are doubtful; see the notes after them.", "values": {"static_permittivity": 13.6, "electronic_permittivity": 8.11, "ionic_permittivity": 5.48, "refractive_index": 2.85, "principal_refractive_indices": [2.848, 2.848, 2.848], "birefringence": 0.0, "reflectance_below_the_gap": 0.231, "electronic_polarisability_Å3_per_formula_unit": 9.33, "static_permittivity_tensor": [[13.6, 0, 0], [0, 13.6, 0], [0, 0, 13.6]], "electronic_permittivity_tensor": [[8.11, 0, 0], [0, 8.11, 0], [0, 0, 8.11]], "born_charges_e": [{"site": "Mn", "mean": 2.55, "tensor": [[2.55, 0.12, -0.22], [-0.22, 2.55, 0.12], [0.12, -0.22, 2.55]]}, {"site": "S", "mean": -1.28, "tensor": [[-1.28, 0.28, 0.29], [0.29, -1.28, 0.28], [0.28, 0.29, -1.28]]}], "infrared_active_frequencies_cm-1": [95, 132, 184, 212, 243], "permittivity_that_each_adds": [0.02, 0.36, 3.29, 1.45, 0.37], "other_optical_frequencies_cm-1": [92, 117, 193, 222, 228, 244, 255, 477, 478], "highest_polar_longitudinal_frequency_cm-1": 263}, "measured": ["Measured: electronic permittivity 6.139 (hauerite, pyrite type, infrared spectrum).", "Measured: highest zone-centre phonon 480 cm⁻¹ (pyrite, powder, Raman scattering in diamond anvil cell).", "Measured: refractive index 2.69 (hauerite, single crystal, at 671 nm, lithium light).", "Measured: refractive index 2.58 (hauerite, at 910 nm).", "Measured: refractive index 2.69 (hauerite, at 671 nm)."], "structure": {"cell": {"a": 6.056}, "sites": [["Mn", "4a", 0, 0, 0], ["S", "8c", 0.4004, 0.4004, 0.4004]], "relaxed_in": "r²SCAN", "starting_structure": "a measured one from the Crystallography Open Database"}, "ground_state": {"method": "r²SCAN", "program": "dft", "energy_above_hull_meV_per_atom": 64, "magnetic_order": "antiferromagnetic"}, "notes_on_the_results": {"notes": ["Perturbation theory here doesn't take r²SCAN with spin, so the electronic permittivity is PBEsol+U's, on the same structure. HSE06 gave no electronic permittivity. The response to a field didn't converge with the k-points of our usual mesh, and no finer one was run. So PBEsol stood in for HSE06, with a U of 3.9 eV on Mn. In our tests PBEsol+U's value was 8 to 34% above HSE06's in seven magnets, and 81% in one with a narrow gap, so it doesn't compare well with another crystal's in HSE06.", "Of the 5.48 that the ions add to the mean permittivity, 3.29 comes from the vibration at 184 cm⁻¹ (kinetic energy 65% Mn and 35% S) and 1.45 from that at 212 cm⁻¹ (68% S and 32% Mn). The lowest vibration that adds 0.1 or more is at 132 cm⁻¹ (68% Mn and 32% S), and adds 0.36. The polar vibrations' mean frequency, weighted by what each adds and taken over inverse squares, is 187 cm⁻¹.", "The lowest optical vibration's kinetic energy is 72% Mn and 28% S, and the highest one's 100% S.", "With so narrow a gap the electronic permittivity can be far off.", "The structure's symmetry forbids piezoelectricity.", "For comparison, the crystal was relaxed again and calculated wholly in PBEsol, with a U of 3.9 eV on Mn. Its volume there is 0.6% larger. Its gap on the k-mesh is then 1.35 eV. That gives a mean electronic permittivity of 8.04 and a static one of 12.6, with the lowest vibration at 84 cm⁻¹. That relaxation, and any run in PBEsol with phonons or Berry phases, count in this record's times, but not in its values.", "A separate calculation in HSE06, on the structure that is given, and free to go on to a finer k-mesh, gave a mean electronic permittivity of 6.67.", "The remaining notes are on the crystal's structure and ground state.", "The crystal lies 64 meV per atom above another structure of this formula, one built by analogy with a form of VS₂, in space group P-3m1.", "In its magnetic order, a distortion shifts atoms by up to 0.02 Å, which is averaged out in the structure that is given.", "Without a U, the gap in r²SCAN of a compound with moments on an open d shell can be several times too narrow."]}, "run_times": {"this_property": ["r²SCAN finite-difference Γ-point phonons with their ground state (24 atoms, 48 k-points, spin-polarised): 19 min on 16 vCPUs (AMD EPYC).", "r²SCAN single point with Berry-phase polarisation, 19 runs (24 atoms, 108 k-points, spin-polarised): 2.6 to 5.6 min each on 16 vCPUs (AMD EPYC), summing to 91 min.", "HSE06 single point (24 atoms, 18 k-points, spin-polarised): 79 s on 16 vCPUs (AMD EPYC).", "HSE06 DFPT permittivity and Born charges with their ground state (24 atoms, 18 k-points, spin-polarised): 45 min on 32 vCPUs (AMD EPYC).", "PBEsol+U single point (24 atoms, 24 k-points, spin-polarised): 22 s on 4 vCPUs (AMD EPYC).", "PBEsol+U single point, 2 runs (24 atoms, 100 k-points, spin-polarised): 17 to 25 s each on 16 vCPUs (AMD EPYC).", "PBEsol+U single point with band energies, 6 runs (24 atoms, 100 k-points, spin-polarised): from 27 s (bands at 26 k-points) to 44 s (bands at 45 k-points) on 16 vCPUs (AMD EPYC), summing to 3.8 min.", "PBEsol+U DFPT permittivity and Born charges with their ground state, 2 runs (24 atoms, spin-polarised): 3.0 min (18 k-points) and 8.4 min (48 k-points, 256-point k-mesh for the field's response in a reduced basis) on 16 vCPUs (AMD EPYC).", "PBEsol+U relaxation (24 atoms, 24 k-points, spin-polarised, 5 steps): 25 s on 16 vCPUs (AMD EPYC).", "PBEsol+U DFPT Γ-point phonons, permittivity and Born charges with their ground state (24 atoms, 48 k-points, 256-point k-mesh for the field's response in a reduced basis, spin-polarised): 38 min on 16 vCPUs (AMD EPYC).", "Together these used 68 vCPU-hours."]}}